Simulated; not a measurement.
{"material": "YRh3Si2", "space_group": "Imma (74)", "method": "Plane-wave PAW DFT in our DFT code, on a perfect, fully ordered crystal, which may really be disordered, or stable only at another pressure or temperature. The main method, r²SCAN, relaxed it at 0 K within its space group, and searched its primitive cell for a lower electronic or magnetic state. Its Fermi surface is in r²SCAN, PBEsol, LAK (the meta-GGA of Lebeda, Aschebrock and Kümmel), HSE06 and r²SCAN with spin–orbit coupling, all from that structure and any moments, with no further search. Spin–orbit coupling is left out unless it's named. The interpolated bands were cut into sheets at a row of energies, for a thermal mean at 295 K, and Chambers's formula was summed over the electrons' semiclassical orbits on them, without magnetic breakdown. Except in any section on phonons, the scattering isn't calculated. Every state is assumed to have either the same mean free path λ or the same relaxation time, whose size then cancels from the weak-field Hall coefficient.", "definitions": "The Hall tensor R is that of E = (R B) × J, and is negative for electrons. Its mean is a third of its trace. The Hall density is 1/|eR|, from that mean, and counts the carriers only for a single round pocket. ρλ is the resistivity times an equal path, and its mean is that of the mean conductivity. The Hall mobility is the size of the mean R over the mean resistivity, so in an anisotropic metal it mixes directions. It's left out where the anisotropy is extreme, or puts it above the mobility for every choice of axes. The ballistic conductance is per area of the named plane. x lies along a, y in the plane of a and b, and z at right angles to both.", "tests": "Our tests, as shares of a Hall tensor's largest component (or of 0.5e-10 m³/C, if that is more), for assumed scattering: in the main method, finer meshes and sheets moved about 4,000 metals' tensors at 0 K by a median 0.3%, about one in 100 by over 10%, and the worst by 56%. Our own sum over the triangles stands in for the orbits where the usual sheets failed, where ρλ differs over tenfold between directions, or where the tensors at 0 and 295 K lie very far apart. In PBEsol, VASP with BoltzTraP2 repeated 131 cells of up to 8 atoms within a median 2.5% for equal paths and 5% for equal times, though a tenth were over about 20% off, and the worst 73%. The finer settings moved the mean transverse magnetoresistance at 100 T nm by a median 0.3% of itself and up to 20%, where it's over 0.001%. HSE06's k-mesh is twice as coarse as the others', and neither it nor the phonons' meshes were tested.", "lab_check": "Our Hall coefficients missed their lab check, which was fixed beforehand for equal paths. In 15 nonmagnetic compounds at room temperature, two of them silicides and none an aluminide, the main method's differed from the measured ones by a median 59%, with one sign wrong, and 5 of 14 elements' signs were wrong too. For equal times the compounds' differed by 57%, with no sign wrong. With the phonons' own scattering they differed by 39%, with no sign wrong, in the 14 that gave a value. Most of the measurements are of films or were read off figures, and three doubtful ones were left out. Other studies of three of our worst misses, which we looked for only afterwards, differ from those used by up to tenfold and lie nearer to ours, so these figures may overstate our errors up to twofold.", "doubts": ["Some of these results are doubtful; see the notes after them."], "with_the_phonons'_scattering": "Its phonons weren't calculated, so its stability is unchecked too.", "Hall_coefficient_at_295_K_for_assumed_scattering_1e-10_m3_C": {"r²SCAN": {"equal_mean_free_paths": {"field along a": -3.4, "field along b": 25.0, "field along c": 29.2, "mean": 17.0}, "equal_relaxation_times": {"field along a": 12.1, "field along b": 26.6, "field along c": 32.7, "mean": 23.8}}, "PBEsol": {"equal_mean_free_paths": {"field along a": -3.02, "field along b": 23.1, "field along c": 26.8, "mean": 15.6}, "equal_relaxation_times": {"field along a": 11.1, "field along b": 23.9, "field along c": 29.8, "mean": 21.6}}, "LAK": {"equal_mean_free_paths": {"field along a": -3.14, "field along b": 25.5, "field along c": 30.2, "mean": 17.5}, "equal_relaxation_times": {"field along a": 12.8, "field along b": 27.8, "field along c": 33.9, "mean": 24.8}}, "HSE06": {"equal_mean_free_paths": {"field along a": -4.36, "field along b": 32.3, "field along c": 37.7, "mean": 21.9}, "equal_relaxation_times": {"field along a": 17.3, "field along b": 39.1, "field along c": 46.3, "mean": 34.3}}, "r²SCAN with spin–orbit coupling": {"equal_mean_free_paths": {"field along a": -3.32, "field along b": 24.8, "field along c": 29.1, "mean": 16.9}, "equal_relaxation_times": {"field along a": 12.1, "field along b": 26.6, "field along c": 32.7, "mean": 23.8}}}, "its_mean_for_equal_paths": {"sign": "All 5 methods with a value have it positive, though they share that assumption.", "range_across_methods_1e-10_m3_C": 6.3, "as_percent_of_their_mean_size": 35.0}, "from_that_mean": {"r²SCAN": {"sign": "as of holes", "Hall_density_1e22_per_cm3": 0.368, "Hall_density_per_atom": 0.0578, "Hall_mobility_for_each_nm_of_path_cm2_V_s": 4.52}, "PBEsol": {"sign": "as of holes", "Hall_density_1e22_per_cm3": 0.399, "Hall_density_per_atom": 0.0627, "Hall_mobility_for_each_nm_of_path_cm2_V_s": 4.31}, "LAK": {"sign": "as of holes", "Hall_density_1e22_per_cm3": 0.356, "Hall_density_per_atom": 0.056, "Hall_mobility_for_each_nm_of_path_cm2_V_s": 4.6}, "HSE06": {"sign": "as of holes", "Hall_density_1e22_per_cm3": 0.285, "Hall_density_per_atom": 0.0448, "Hall_mobility_for_each_nm_of_path_cm2_V_s": 5.05}, "r²SCAN with spin–orbit coupling": {"sign": "as of holes", "Hall_density_1e22_per_cm3": 0.37, "Hall_density_per_atom": 0.0581, "Hall_mobility_for_each_nm_of_path_cm2_V_s": 4.5}}, "by_band_in_r²SCAN_for_equal_paths": {"about": "The bands near the Fermi level, upwards in energy, but for those with next to no part. Two that a screw axis sticks together on a face of the zone count as one.", "bands": [{"percent_of_the_conductivity": 64.6, "part_of_the_mean_Hall_coefficient_1e-10_m3_C": 27.5}, {"percent_of_the_conductivity": 35.4, "part_of_the_mean_Hall_coefficient_1e-10_m3_C": -10.5}]}, "magnetoresistance": {"about": "The rise of the resistivity in a field, in % and to no finer than 0.001, for equal paths. It depends only on the field times the path. A mean is over fields and currents along x, y and z. These values have no lab check.", "transverse_mean": {"r²SCAN": {"100 T nm": 2.2, "1000 T nm": 70.0}, "PBEsol": {"100 T nm": 2.2, "1000 T nm": 69.0}, "LAK": {"100 T nm": 2.1, "1000 T nm": 70.0}, "HSE06": {"100 T nm": 2.3, "1000 T nm": 79.0}, "r²SCAN with spin–orbit coupling": {"100 T nm": 2.1, "1000 T nm": 69.0}}, "longitudinal_mean": {"r²SCAN": {"100 T nm": 0.81, "1000 T nm": 14.0}, "PBEsol": {"100 T nm": 0.88, "1000 T nm": 15.0}, "LAK": {"100 T nm": 0.79, "1000 T nm": 14.0}, "HSE06": {"100 T nm": 0.84, "1000 T nm": 14.0}, "r²SCAN with spin–orbit coupling": {"100 T nm": 0.78, "1000 T nm": 14.0}}, "in_r²SCAN_at_100_T_nm": {"field along x": {"current along x": 0.34, "current along y": 1.0, "current along z": 1.7}, "field along y": {"current along x": 3.0, "current along y": 0.95, "current along z": 2.0}, "field along z": {"current along x": 3.2, "current along y": 2.1, "current along z": 1.1}}}, "Fermi_surface": {"r²SCAN": {"rho_lambda_1e-16_ohm_m2": {"along a": 21.2, "along b": 60.6, "along c": 61.9, "mean": 37.5}, "mean_speed_1e5_m_s": 5.7, "ballistic_conductance_1e15_S_m2": {"(001)": 0.142, "(100)": 0.284, "(010)": 0.142, "(110)": 0.247, "(101)": 0.212, "(011)": 0.145, "(111)": 0.204}}, "PBEsol": {"rho_lambda_1e-16_ohm_m2": {"along a": 20.4, "along b": 59.7, "along c": 59.1, "mean": 36.3}, "mean_speed_1e5_m_s": 5.4, "ballistic_conductance_1e15_S_m2": {"(001)": 0.148, "(100)": 0.294, "(010)": 0.145, "(110)": 0.255, "(101)": 0.22, "(011)": 0.15, "(111)": 0.211}}, "LAK": {"rho_lambda_1e-16_ohm_m2": {"along a": 21.3, "along b": 62.0, "along c": 63.7, "mean": 38.1}, "mean_speed_1e5_m_s": 5.74, "ballistic_conductance_1e15_S_m2": {"(001)": 0.138, "(100)": 0.281, "(010)": 0.139, "(110)": 0.244, "(101)": 0.209, "(011)": 0.142, "(111)": 0.201}}, "HSE06": {"rho_lambda_1e-16_ohm_m2": {"along a": 23.8, "along b": 70.8, "along c": 76.3, "mean": 43.3}, "mean_speed_1e5_m_s": 6.51, "ballistic_conductance_1e15_S_m2": {"(001)": 0.117, "(100)": 0.251, "(010)": 0.121, "(110)": 0.217, "(101)": 0.183, "(011)": 0.122, "(111)": 0.176}}, "r²SCAN with spin–orbit coupling": {"rho_lambda_1e-16_ohm_m2": {"along a": 21.2, "along b": 60.5, "along c": 61.6, "mean": 37.5}, "mean_speed_1e5_m_s": 5.64, "ballistic_conductance_1e15_S_m2": {"(001)": 0.142, "(100)": 0.283, "(010)": 0.142, "(110)": 0.246, "(101)": 0.212, "(011)": 0.145, "(111)": 0.204}}}, "at_0_K": {"Hall_coefficient_1e-10_m3_C": {"r²SCAN": {"equal_mean_free_paths": {"field along a": -3.07, "field along b": 26.4, "field along c": 30.5, "mean": 17.9}, "equal_relaxation_times": {"field along a": 12.2, "field along b": 27.7, "field along c": 33.4, "mean": 24.4}}, "HSE06": {"equal_mean_free_paths": {"field along a": -3.98, "field along b": 33.1, "field along c": 38.1, "mean": 22.4}, "equal_relaxation_times": {"field along a": 17.5, "field along b": 40.2, "field along c": 47.1, "mean": 35.0}}}, "largest_change_of_a_component_with_finer_meshes_and_sheets_in_r²SCAN": {"equal_mean_free_paths": {"1e-10_m3_C": 0.11, "percent_of_the_largest_component": 0.4}, "equal_relaxation_times": {"1e-10_m3_C": 0.057, "percent_of_the_largest_component": 0.2}}}, "copper_calculated_likewise": {"Hall_coefficient_at_295_K_1e-10_m3_C": {"with_the_phonons'_scattering": {"r²SCAN": -0.399, "PBEsol": -0.389, "RPBE": -0.477}, "equal_mean_free_paths": {"r²SCAN": -0.357, "PBEsol": -0.358, "LAK": -0.35, "HSE06": -0.375}, "equal_relaxation_times": {"r²SCAN": -0.452, "PBEsol": -0.453, "LAK": -0.444, "HSE06": -0.472}}, "transverse_magnetoresistance_at_100_T_nm_percent": {"r²SCAN": 0.027, "PBEsol": 0.027, "LAK": 0.027, "HSE06": 0.028}}, "structure_in_r²SCAN": {"conventional_cell": {"lengths_A": [7.1339, 9.571, 5.522], "angles_deg": [90.0, 90.0, 90.0]}, "primitive_vectors_A": [[-3.5669, 4.7855, 2.761], [3.5669, -4.7855, 2.761], [3.5669, 4.7855, -2.761]], "fractional_sites": [["Y", 0.9584, 0.7084, 0.25], ["Y", 0.0416, 0.2916, 0.75], ["Rh", 0.5, 0.5, 0.5], ["Rh", 0.5, 0.0, 0.0], ["Rh", 0.0, 0.2848, 0.2848], ["Rh", 0.5, 0.7152, 0.2152], ["Rh", 0.0, 0.7152, 0.7152], ["Rh", 0.5, 0.2848, 0.7848], ["Si", 0.2738, 0.1956, 0.0782], ["Si", 0.6174, 0.1956, 0.4218], ["Si", 0.3826, 0.8044, 0.5782], ["Si", 0.7262, 0.8044, 0.9218]]}, "notes_on_the_results": {"doubts": ["For a field along at least one axis, the Hall coefficient's sign depends on the scattering.", "In r²SCAN its ρλ differs 2.9-fold between directions, so a polycrystal's Hall coefficient can lie far from this mean."]}, "run_times": ["r²SCAN relaxation of the crystal, with a search for lower electronic states, in our DFT code (12 atoms): 542 s on 32 vCPUs (AMD EPYC).", "r²SCAN Fermi sheets at 295 K, with their orbits in a magnetic field, in our DFT code (12 atoms): 630 s on 16 vCPUs (Intel Xeon).", "r²SCAN Fermi sheets at 0 K, with their orbits in a magnetic field, in our DFT code, 2 runs (12 atoms): 86 to 192 s each on 16 vCPUs (Intel Xeon).", "PBEsol Fermi sheets at 295 K, with their orbits in a magnetic field, in our DFT code (12 atoms): 109 s on 16 vCPUs (AMD EPYC).", "LAK Fermi sheets at 295 K, with their orbits in a magnetic field, in our DFT code (12 atoms): 188 s on 16 vCPUs (Intel Xeon).", "HSE06 Fermi sheets at 295 K, with their orbits in a magnetic field, in our DFT code (12 atoms): 179 s on 16 vCPUs (AMD EPYC).", "HSE06 Fermi sheets at 0 K, with their orbits in a magnetic field, in our DFT code (12 atoms): 357 s on 16 vCPUs (Intel Xeon).", "r²SCAN with spin–orbit coupling Fermi sheets at 295 K, with their orbits in a magnetic field, in our DFT code (12 atoms): 224 s on 16 vCPUs (AMD EPYC)."]}